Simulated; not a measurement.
{"material": "amorphous Si₂N₂O", "defect": "Re in place of Si", "method": "These results are calculated by density functional theory, in the hybrid HSE06 unless a key names another functional. The film is modelled by 6 periodic cells, with no surface, which were chosen from 32 for a low energy, a wide gap and few dangling bonds. First the learned potential PET-MAD-S 1.6 quenched 1 from the melt at about 60 K/ps, with springs to keep hot anions from pairing; learned NEP potentials quenched 5 from the melt at about 4 K/ps and a chosen density, with springs against gas molecules, and the learned PET-MAD-S 1.6 annealed those. r²SCAN then aged each by keeping whichever of over 100 local disturbances lowered it, and r²SCAN+rVV10 relaxed it to zero stress. Plain r²SCAN then relaxed its atoms once more. Each site is a random Si atom of a cell. The film only relaxes about the defect, and isn't melted or annealed with it, so an impurity that was there during growth may be bonded otherwise. Our plane-wave PAW DFT code relaxed each charge at fixed volume and spin, first in r²SCAN (500 eV) from distorted starts and from the neighbouring charges' structures, and then in HSE06 (450 eV) from the best of those, at the k-point (¼, ¼, ¼), with Γ too for the band edges. Spin–orbit coupling and zero-point motion are left out. Charged cells have Kumagai and Oba's correction, and vertical levels that of Gake et al., both in our own code, with the film's dielectric constants from perturbation theory in r²SCAN, at Γ in one to three of its cells.", "known_error": "In our tests, mostly on vacancies, H and main-group guests in oxides and nitrides, a site's thermodynamic level in HSE06 moved by 0.05 eV in VASP at the same structures (root mean square), by 0.2 in a cell four times as large, and by 0.2 with 60% more starts, which moved a mean of six sites by 0.1. Most hardly moved, and a few by 1 eV or more. Those starts moved HSE06's vertical levels by 0.4 eV, and formation energies in both HSE06 and r²SCAN by 0.2, apart from two sites in Si₃N₄. Where we compared them, HSE06's gaps of such cells lay from about 1.5 eV under measured ones (SiO₂ and AlN) to about 1 over (Nb₂O₅), so whether a level near an edge is in a real film's gap isn't settled.", "check_against_measurements": "We found no measured level of an identified defect in an amorphous nitride. In HSE06, eleven vertical levels in amorphous oxides were 0.9 eV from measured absorption, photoemission and detrapping energies (root mean square), which misses our bar of 0.6, though an absorption also has the attraction that these leave out. The error in a change was 1.2 eV, against 2.1 for predicting none. HSE06's thermodynamic levels in two silicate glasses failed against redox potentials in melts: under 80% of pairs were in order, and changes were worse than predicting none. A melt compensates each charge and these cells don't, and the errors follow the defect's charge, by about 1 eV for each unit.", "definitions": "A level is the Fermi level at which two relaxed charges are equal in energy, whatever barrier lies between them. A vertical level keeps the atoms of its first charge, and has no attraction between electron and hole. Each method's edges are its own highest filled and lowest empty levels of the same cell with nothing added. They can be tail states, and they and the film's own traps can lie on the miscoordinated atoms that a fast quench leaves. U is the level at which a charge gains an electron less that at which it loses one. It is given only at sites where every carrier is on or beside the defect, and the spin on the Re changes in both steps with no bond between anions made or broken, so its mean needn't be the difference of the mean levels. A carrier counts as spread if under about half of it lies in a sphere of 15 atoms' volume. So small a cell can't hold a shallow, hydrogen-like state. A state with no unpaired electron is spin-restricted. Each method has its own state of each charge, which is the lowest that it found, except that one with a spread carrier has to be 0.7 eV lower to count, and one with a carrier trapped elsewhere 0.5 eV. Charges that weren't tried can be lower, as the film itself can trap further carriers. A bond is any contact within 0.45 Å of the covalent radii's sum that no third atom bridges at over 80°. Formation energies have the Fermi level at the method's own valence edge, and exchange atoms with hcp Re and Si. They leave out what the glass itself gained, where undoing the defect shows a gain. If the Re held all the change, its formal valence would be the charge plus 4. An atom's spin or share is that in its Voronoi cell.", "charges_tried": ["+2", "+1", "0", "−1"], "charges_left_out_as_too_large_for_the_cell": ["+3"], "site": "4 of 6", "place_angstrom": [10.0, 7.32, 6.88], "bonds_of_the_Si_that_was_there_in_r2scan": "O at 1.62, O at 1.70, N at 1.72, N at 1.78 Å", "the_host_cells_atoms_by_number_of_bonds_in_r2scan": {"N": {"2": 1, "3": 42, "4": 1}, "O": {"2": 21, "3": 1}, "Si": {"4": 43, "5": 1}}, "structure_before_relaxing_made_from_the_r2scan_host": {"lattice_angstrom": [[10.914, -0.054, 0.13], [-0.053, 10.966, 0.241], [0.13, 0.241, 10.804]], "positions_angstrom": {"N1": [7.07, 7.89, 7.65], "N2": [8.35, 8.56, 3.06], "N3": [9.15, 5.31, 3.82], "N4": [4.66, 2.95, 1.29], "N5": [0.16, 7.31, 9.92], "N6": [0.18, 7.77, 3.77], "N7": [9.4, 1.36, 2.13], "N8": [4.72, 7.59, 9.45], "N9": [7.15, 4.11, 5.3], "N10": [1.96, 6.48, 0.44], "N11": [10.13, 6.5, 1.86], "N12": [2.48, 6.41, 8.42], "N13": [0.32, 10.53, 9.38], "N14": [7.04, 9.57, 5.29], "N15": [10.69, 0.41, 7.08], "N16": [4.58, 2.88, 9.33], "N17": [0.65, 8.8, 1.21], "N18": [1.11, 5.06, 3.79], "N19": [4.57, 0.67, 7.57], "N20": [6.7, 1.43, 5.86], "N21": [6.26, 9.37, 9.93], "N22": [10.74, 10.15, 3.73], "N23": [9.74, 8.45, 8.15], "N24": [2.72, 9.41, 2.91], "N25": [6.81, 4.29, 10.28], "N26": [9.08, 0.67, 4.9], "N27": [0.22, 2.04, 4.36], "N28": [8.83, 8.58, 10.92], "N29": [4.14, 2.86, 6.56], "N30": [2.09, 1.67, 8.58], "N31": [4.63, 4.91, 4.65], "N32": [6.81, 4.12, 2.55], "N33": [9.22, 5.74, 6.67], "N34": [9.28, 2.9, 6.58], "N35": [4.42, 7.42, 1.33], "N36": [1.86, 0.17, 0.3], "N37": [9.03, 4.03, 0.93], "N38": [4.16, 11.0, 5.42], "N39": [3.83, 0.69, 2.48], "N40": [4.1, 5.25, 10.42], "N41": [7.07, 0.14, 3.15], "N42": [5.15, 9.08, 3.41], "N43": [2.75, 3.19, 3.56], "N44": [4.99, 5.14, 7.8], "O45": [4.12, 9.87, 0.55], "O46": [9.26, 8.27, 5.68], "O47": [2.71, 5.19, 6.16], "O48": [7.08, 1.91, 0.96], "O49": [8.5, 10.62, 9.13], "O50": [2.2, 10.32, 7.25], "O51": [0.53, 4.55, 7.42], "O52": [0.39, 3.21, 2.02], "O53": [0.66, 7.03, 6.59], "O54": [3.16, 6.91, 3.8], "O55": [2.4, 3.08, 10.89], "O56": [7.64, 10.5, 0.95], "O57": [7.62, 6.35, 1.67], "O58": [9.33, 3.99, 8.99], "O59": [6.92, 3.19, 7.84], "O60": [5.27, 2.46, 3.88], "O61": [7.24, 6.82, 5.12], "O62": [8.61, 6.26, 9.69], "O63": [4.64, 9.01, 7.33], "O64": [10.91, 2.27, 10.65], "O65": [2.31, 8.95, 9.78], "O66": [3.49, 5.1, 2.18], "Si67": [10.14, 1.57, 5.9], "Si68": [4.92, 8.69, 10.79], "Si69": [10.18, 0.81, 3.57], "Si70": [3.12, 10.66, 1.51], "Si71": [9.83, 4.28, 7.47], "Si72": [10.1, 2.67, 1.21], "Si73": [4.06, 10.4, 3.85], "Si74": [8.49, 4.71, 10.17], "Si75": [4.24, 4.56, 6.29], "Si76": [7.34, 8.14, 6.09], "Si77": [5.95, 3.99, 4.05], "Si78": [0.45, 7.12, 0.78], "Si79": [3.76, 2.05, 8.1], "Si80": [3.02, 5.13, 3.75], "Si81": [7.46, 0.29, 4.84], "Si82": [9.49, 7.61, 9.65], "Si83": [1.08, 3.31, 3.5], "Si84": [1.27, 9.93, 10.63], "Si85": [4.96, 1.43, 6.0], "Si86": [6.85, 9.4, 3.58], "Si87": [3.91, 3.59, 10.72], "Si88": [3.82, 10.33, 7.02], "Si89": [7.53, 2.85, 6.39], "Si90": [4.01, 2.37, 2.79], "Si91": [1.83, 7.37, 9.63], "Si92": [4.12, 6.09, 8.93], "Si93": [8.19, 5.49, 5.26], "Si94": [9.91, 10.19, 8.44], "Si95": [7.82, 0.76, 1.75], "Si96": [9.74, 8.76, 4.12], "Si97": [0.96, 9.08, 2.88], "Si98": [5.79, 8.5, 8.45], "Si99": [8.3, 4.97, 2.28], "Si100": [8.69, 7.56, 1.66], "Si101": [5.88, 3.93, 8.82], "Si102": [3.5, 6.02, 0.91], "Si103": [1.57, 5.78, 7.13], "Si104": [6.31, 3.32, 1.07], "Si105": [1.55, 1.88, 10.25], "Si106": [3.93, 7.98, 2.88], "Si107": [7.79, 9.88, 10.4], "Si108": [1.26, 0.34, 7.84], "Si109": [10.73, 6.05, 3.49], "Re110": [10.0, 7.32, 6.88]}}, "gap_in_hse06_ev": 4.78, "gap_in_r2scan_ev": 3.81, "levels": [{"charges": "+2/+1", "above_valence_edge_in_hse06_ev": 0.28, "below_conduction_edge_in_hse06_ev": 4.5, "above_valence_edge_in_r2scan_ev": -0.82, "notes_on_hse06": ["Here a carrier lies mainly on the film's atoms beyond the defect's first neighbours at charge +2, in a trap that the film has anyway or that the defect made."]}, {"charges": "+1/0", "above_valence_edge_in_hse06_ev": 1.13, "below_conduction_edge_in_hse06_ev": 3.65, "above_valence_edge_in_r2scan_ev": 0.5}, {"charges": "0/−1", "above_valence_edge_in_hse06_ev": 2.23, "below_conduction_edge_in_hse06_ev": 2.55, "above_valence_edge_in_r2scan_ev": 1.67}], "vertical_levels": [{"from_charge": "+1", "to_charge": "0", "above_valence_edge_in_hse06_ev": 1.81, "below_conduction_edge_in_hse06_ev": 2.97}, {"from_charge": "0", "to_charge": "+1", "above_valence_edge_in_hse06_ev": 0.16, "below_conduction_edge_in_hse06_ev": 4.62}, {"from_charge": "0", "to_charge": "−1", "above_valence_edge_in_hse06_ev": 3.28, "below_conduction_edge_in_hse06_ev": 1.5}, {"from_charge": "−1", "to_charge": "0", "above_valence_edge_in_hse06_ev": 1.19, "below_conduction_edge_in_hse06_ev": 3.59}], "u_by_charge_in_hse06_ev": {"0": 1.1}, "states_in_hse06": [{"charge": "+2", "unpaired_electrons": 1, "carriers": "some trapped elsewhere in the film", "lowest_of_the_charges_tried_at_fermi_levels": "below 0.28 eV", "formation_energy_in_r2scan_ev": 5.73, "correction_included_in_hse06_ev": 1.24, "bonds_of_the_added_Re": "N at 1.91, N at 1.94, O at 1.97, O at 2.03, N at 2.10, O at 2.19 Å", "atoms_with_most_spin": [{"atom": "Re110", "spin": 1.44}, {"atom": "N43", "spin": -0.82, "from_the_added_atom_angstrom": 7.4, "bonds": "Si at 1.70, Si at 1.70 Å"}, {"atom": "O53", "spin": 0.12, "from_the_added_atom_angstrom": 2.0, "bonds": "Si at 1.63, Re at 1.97 Å"}], "other_minima": [{"uncorrected_energy_over_this_in_hse06_ev": 0.0, "unpaired_electrons": 3}, {"uncorrected_energy_over_this_in_hse06_ev": 0.65, "unpaired_electrons": 1, "carriers": "on or beside the defect"}], "unpaired_electrons_tried_in_either_method": [1, 3], "starts": {"HSE06": 3, "r²SCAN": 16}, "largest_force_ev_per_angstrom": 0.019, "relaxed_positions_of_atoms_that_moved_over_0.15_angstrom": {"N1": [7.22, 7.76, 7.5], "N5": [0.19, 7.44, 10.05], "N9": [7.02, 4.06, 5.21], "N21": [6.38, 9.23, 9.88], "N23": [9.58, 8.79, 8.45], "N28": [8.84, 8.69, 11.13], "N31": [4.45, 4.88, 4.66], "N33": [8.92, 5.45, 6.68], "N34": [9.18, 2.77, 6.57], "N39": [4.04, 0.61, 2.38], "N43": [2.6, 2.83, 3.25], "O46": [9.13, 8.3, 5.75], "O47": [2.58, 5.29, 6.21], "O49": [8.53, 10.92, 9.43], "O51": [0.44, 4.39, 7.33], "O52": [0.22, 3.39, 2.05], "O53": [0.25, 6.91, 7.02], "O54": [3.17, 7.07, 3.8], "O56": [7.38, 10.49, 1.08], "O62": [8.79, 6.41, 9.45], "O63": [4.86, 9.02, 7.28], "O66": [3.39, 5.05, 2.3], "Si71": [9.74, 4.11, 7.45], "Si75": [4.09, 4.54, 6.32], "Si76": [7.35, 8.14, 5.88], "Si80": [2.98, 5.43, 3.85], "Si82": [9.57, 7.85, 9.89], "Si90": [4.08, 2.27, 2.63], "Si93": [8.08, 5.39, 5.18], "Si94": [9.89, 10.49, 8.66], "Si96": [9.8, 8.79, 4.27], "Si98": [5.91, 8.4, 8.41], "Si100": [8.73, 7.62, 1.82], "Si103": [1.38, 5.75, 7.24], "Re110": [9.24, 7.2, 7.45]}}, {"charge": "+1", "unpaired_electrons": 2, "carriers": "on or beside the defect", "lowest_of_the_charges_tried_at_fermi_levels": "above 0.28 eV and below 1.13 eV", "formation_energy_in_r2scan_ev": 4.92, "correction_included_in_hse06_ev": 0.45, "bonds_of_the_added_Re": "N at 1.91, N at 1.94, O at 1.96, O at 2.03, N at 2.11, O at 2.20 Å", "atoms_with_most_spin": [{"atom": "Re110", "spin": 1.44}, {"atom": "O53", "spin": 0.13, "from_the_added_atom_angstrom": 2.0, "bonds": "Si at 1.64, Re at 1.96 Å"}], "other_minima": [{"uncorrected_energy_over_this_in_hse06_ev": 0.21, "unpaired_electrons": 2}, {"uncorrected_energy_over_this_in_hse06_ev": 0.34, "unpaired_electrons": 0}, {"uncorrected_energy_over_this_in_hse06_ev": 0.54, "unpaired_electrons": 2, "carriers": "some trapped elsewhere in the film"}], "unpaired_electrons_tried_in_either_method": [0, 2], "starts": {"HSE06": 4, "r²SCAN": 20}, "largest_force_ev_per_angstrom": 0.028, "relaxed_positions_of_atoms_that_moved_over_0.15_angstrom": {"N1": [7.24, 7.76, 7.51], "N5": [0.21, 7.47, 10.03], "N21": [6.37, 9.28, 9.87], "N23": [9.59, 8.78, 8.44], "N28": [8.83, 8.68, 11.12], "N33": [8.94, 5.43, 6.69], "N34": [9.19, 2.75, 6.6], "O46": [9.13, 8.29, 5.75], "O49": [8.55, 10.92, 9.43], "O51": [0.45, 4.4, 7.37], "O53": [0.26, 6.89, 7.01], "O56": [7.39, 10.49, 1.08], "O62": [8.82, 6.39, 9.46], "O63": [4.88, 9.03, 7.27], "Si71": [9.75, 4.1, 7.47], "Si76": [7.36, 8.13, 5.89], "Si82": [9.58, 7.84, 9.89], "Si93": [8.1, 5.38, 5.18], "Si94": [9.91, 10.48, 8.66], "Si98": [5.92, 8.41, 8.41], "Si100": [8.73, 7.6, 1.81], "Si103": [1.4, 5.74, 7.24], "Re110": [9.27, 7.19, 7.45]}}, {"charge": "0", "unpaired_electrons": 1, "carriers": "on or beside the defect", "lowest_of_the_charges_tried_at_fermi_levels": "above 1.13 eV and below 2.23 eV", "formation_energy_in_r2scan_ev": 5.42, "bonds_of_the_added_Re": "O at 1.81, N at 1.90, N at 1.96, O at 1.98 Å", "atoms_with_most_spin": [{"atom": "Re110", "spin": 0.72}], "other_minima": [{"uncorrected_energy_over_this_in_hse06_ev": 0.08, "unpaired_electrons": 1}, {"uncorrected_energy_over_this_in_hse06_ev": 0.12, "unpaired_electrons": 3}], "unpaired_electrons_tried_in_either_method": [1, 3], "starts": {"HSE06": 3, "r²SCAN": 17}, "largest_force_ev_per_angstrom": 0.019, "relaxed_positions_of_atoms_that_moved_over_0.15_angstrom": {"N23": [9.78, 8.7, 8.22], "O46": [9.09, 8.43, 5.67], "O47": [2.75, 5.04, 6.22], "O49": [8.5, 10.78, 9.23], "O53": [0.95, 6.97, 6.56], "Si94": [9.91, 10.4, 8.53], "Si103": [1.66, 5.64, 7.21], "Re110": [10.13, 7.33, 6.96]}}, {"charge": "−1", "unpaired_electrons": 0, "carriers": "on or beside the defect", "lowest_of_the_charges_tried_at_fermi_levels": "above 2.23 eV", "formation_energy_in_r2scan_ev": 7.08, "correction_included_in_hse06_ev": 0.1, "bonds_of_the_added_Re": "N at 1.72, O at 2.04, N at 2.08, N at 2.23, O at 2.26, Si at 2.27 Å", "other_minima": [{"uncorrected_energy_over_this_in_hse06_ev": 0.1, "unpaired_electrons": 2}, {"uncorrected_energy_over_this_in_hse06_ev": 0.23, "unpaired_electrons": 0}, {"uncorrected_energy_over_this_in_hse06_ev": 0.43, "unpaired_electrons": 4}], "unpaired_electrons_tried_in_either_method": [0, 2, 4], "starts": {"HSE06": 6, "r²SCAN": 18}, "largest_force_ev_per_angstrom": 0.035, "relaxed_positions_of_atoms_that_moved_over_0.15_angstrom": {"N1": [7.32, 7.96, 7.56], "N13": [0.42, 10.67, 9.41], "N15": [10.81, 0.73, 7.18], "N23": [9.84, 9.1, 7.86], "N33": [8.97, 5.58, 6.77], "N37": [8.99, 3.92, 1.03], "O46": [9.13, 8.44, 5.44], "O49": [8.55, 10.87, 9.32], "O53": [0.45, 6.94, 6.8], "O62": [8.55, 6.13, 10.17], "O63": [4.83, 9.03, 7.29], "Si74": [8.46, 4.55, 10.28], "Si76": [7.52, 8.2, 5.93], "Si82": [9.44, 7.38, 9.72], "Si94": [9.95, 10.65, 8.56], "Si98": [5.96, 8.46, 8.4], "Si103": [1.44, 5.76, 7.21], "Re110": [9.49, 7.48, 7.45]}}]}